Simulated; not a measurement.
{"formula": "NaAgCeCl6", "space_group": "P-31c", "property": "band gap", "method": {"name": "HSE06, without phonons or spin–orbit coupling, but for the values that name the coupling", "program": "dft", "known_error": "In our three tests on gaps that end in an empty f level, HSE06 without spin–orbit coupling lay 0 to 1.1 eV above the measured optical gap."}, "notes": ["HSE06's band edges were sought on its k-mesh, at points where the ground state's bands lie at or near their edges, and where its own levels pointed to a narrower gap. So a place that symmetry doesn't fix is usually taken from those bands, and is only rough.", "The change that spin–orbit coupling makes to the gap is from HSE06 made self-consistent with it.", "Coordinates of k are in the reciprocal axes of the conventional cell."], "values": {"band_gap_eV": 2.11, "gap_type": "direct", "valence_top_at": "near k = (0.66, −0.32, 0.24)", "conduction_bottom_at": "near k = (0.66, −0.32, 0.24)", "least_direct_gap_eV": 2.11, "band_gap_with_spin_orbit_eV": 1.95, "valence_top_with_spin_orbit_at": "Γ", "conduction_bottom_with_spin_orbit_at": "Γ", "least_direct_gap_with_spin_orbit_eV": 1.95}, "structure": {"cell": {"a": 6.678, "c": 12.339}, "sites": [["Na", "2b", 0, 0, 0], ["Ag", "2c", "1/3", "2/3", 0.25], ["Ce", "2d", "2/3", "1/3", 0.25], ["Cl", "12i", 0.0093, 0.3476, 0.6257]], "relaxed_in": "r²SCAN+rVV10", "starting_structure": "a calculated one from the Alexandria database"}, "ground_state": {"method": "r²SCAN+rVV10", "program": "dft", "energy_above_hull_meV_per_atom": 9, "band_gap_eV": 0.82, "magnetic_order": "none"}, "notes_on_the_results": {"notes": ["The conduction bands are as low at Γ, to within 0.01 eV."]}, "run_times": {"this_property": ["HSE06 single point with band energies, 2 runs (18 atoms, bands at 4 k-points): 97 s (12 k-points) and 2.9 min (48 k-points) on 16 vCPUs (AMD EPYC).", "r²SCAN+SOC single point with band energies (18 atoms, 32 k-points, with a search for the band edges over many further k-points): 16 s on 16 vCPUs (AMD EPYC).", "HSE06+SOC single point (18 atoms, 12 k-points): 4.7 min on 16 vCPUs (AMD EPYC).", "r²SCAN single point, 2 runs (18 atoms): 10 s (32 k-points) and 18 s (108 k-points) on 4 vCPUs (AMD EPYC).", "r²SCAN single point with band energies, 3 runs (18 atoms, 75 k-points): from 10 s (bands at 22 k-points) to 14 s (bands at 42 k-points) on 16 vCPUs (AMD EPYC), summing to 35 s.", "Together these used 2.7 vCPU-hours."]}}